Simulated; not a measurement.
{"title": "A matched pair for the selective deposition of ZrO₂: Zr(NMe₂)₄, with no inhibitor, on oxidised Ru and on SiO₂", "precursor": "Zr(NMe₂)₄ [tetrakis(dimethylamido)zirconium]", "series": ["Selective deposition: Zr(NMe₂)₄ [tetrakis(dimethylamido)zirconium], with no inhibitor, on two surfaces. The first is each member in turn, and the second is amorphous SiO₂ with 4.1 OH per nm²", "Selective deposition: each precursor, with no inhibitor, on two surfaces. The first is a disordered RuO₂ layer on Ru(0001), with 3.8 OH per nm² (a model of ruthenium's native oxide), and the second is amorphous SiO₂ with 4.1 OH per nm²"], "method": "Plane-wave PAW DFT, on periodic slabs. Learned potentials quenched any glass and proposed the poses and paths, and r²SCAN+rVV10 refined the lowest, so it gives the structures, bond lengths and charges. The other functionals' energies are single points on those structures, with hybrids only where the slab has a gap. A lower pose or path may exist, and only a few sorts of first reaction were searched.", "known_errors": "Such calculations failed our test of whether they predict a measured selectivity. A kinetic rule, which we fixed beforehand, turned their energies into a call of growth on one surface, on the other, or with no selectivity. It was right for 22 of 50 published cases (44%), where always saying “no selectivity” is right for 25. Of the 25 selective cases it got 6 and had 3 backwards, and it called 9 of the other 25 selective. Where all the functionals agreed it was right for 19 of 38. On 24 further cases it got 11, as does that same guess. This tests the slabs, the energies and that rule together, and says nothing of any one energy's accuracy. The simpler comparisons of rates that are given here weren't tested themselves, and neither they nor the methods' agreement should be read as a forecast of whether or where a film grows. Each surface is one small, ideal patch, which is taken to stay as it is. A rate is that of the most reactive site that was found, however scarce, so a face with few such sites can seem as reactive as one with many. Steps, grain boundaries, dirt, later reactions, the precursor's decomposition in the gas and the growth of nuclei are left out, so a ratio of first steps' rates isn't a film's selectivity. This method's transition states missed our check against measurements: r²SCAN+rVV10 put 18 of 19, mostly of small molecules on silicon and metals, lower against the gas than experiments do, and was off by 0.38 eV on average (76% of their mean size, or 3.7 decades in a rate at 250 °C), and rev-vdW-DF2 by 0.30 eV (59%). A second check judged r²SCAN+rVV10's mean errors by pass marks that we fixed beforehand. Its measurements are mostly of small molecules, and its desorptions mostly of weakly bound ones, near 200 K. The 55 free-energy barriers to desorption from metals were 22% off, mostly too high, which passes, but is no better than guessing one value for all (rev-vdW-DF2 was 30% off, mostly too low, and misses). Without Au and Ag r²SCAN+rVV10's error is 32%, which would miss. The 31 on bare oxides and graphite were 18% off, which passes (rev-vdW-DF2 was 29% off, and misses). The 20 prefactors of desorption were 1.5 decades off, mostly too high, which only just passes, but is no better than guessing one value for all. The 16 free-energy barriers to a first reaction on metals were 26% off, mostly too low, which misses (rev-vdW-DF2 was 26% off, mostly too low, and misses). The 14 free-energy barriers to a layer's decomposition on metals were 51% off, mostly too high, which misses, and is no better than guessing one value for all (rev-vdW-DF2 was 50% off, and misses). The worst was four times too high, in a perfect layer that left its fragments no free site, and 3 more layers gave no value. The 10 chances that a precursor reacts at a collision were 4.2 decades off, too high in 8, which misses, and is no better than guessing one value for all (rev-vdW-DF2 was 4.0 decades off, too high in 8, and misses). About half of those references are our estimates from the dose that saturates a face, whereas the calculation is for its best site. The 12 chances that H₂ or CH₄ reacts at a collision with a metal were 1.6 decades off, too high in 12, which passes (rev-vdW-DF2 was 1.0 decades off, too high in 10, and passes). The 43 full layers' densities were 27% off, which misses. On metals the outcome was right for 42 of 43 molecules that react on heating, and 18 of 27 that leave whole, which misses. Another 5 of its slowest cases hadn't ended. No rate was checked for a precursor of Mo, Ru or Hf, on a native oxide, or for any precursor on a layer. The SiO₂ slab isn't in its lowest form. The values here count from the slab as it was prepared, unless they say otherwise.", "definitions": "Energies are electronic ones, in eV, with no zero-point term. A binding energy, a top and a reaction energy count from the surface and the molecule apart, and are negative where they lie lower. A reaction's top is its highest saddle, or what stands in for one, and its products may lie higher still. Its barrier is that top above the whole molecule's bound state, as it's given. No barrier was searched between that state and the gas or a path's start, so the desorption barrier is taken as the binding's size. A reaction's values are those of the site where its path was followed, and its product may lie lower at another. A table of the fastest reaction's rates takes each method's own fastest at each temperature. A star marks what is bound to the surface, and ·H a molecule or ligand that has taken up a hydrogen.", "rates": {"about": "Rates are by transition-state theory, from each named method's energies on r²SCAN+rVV10's structures, with a value for each temperature. The spread is the range of the methods' logarithms. rev-vdW-DF2 and optB88-vdW are close kin, so their agreement shows little. Gases are ideal, with their translation, rigid rotation, symmetry number and spin. Calculated vibrations are r²SCAN+rVV10's harmonic ones, of the whole molecule and of the surface's light atoms that it engages. A small imaginary one counts as real, and any under 50 cm⁻¹ is raised to that. Estimated vibrations come from a rule of ours, which turns a gas's rigid motions into soft vibrations and is fitted to calculated ones, so their prefactors are only typical ones. On 919 calculated states, most of them outside that fit, it misses the free energy's thermal part by 12% on average (about 13-fold in a rate at 280 °C), and by far more with bulky ligands, so it's shifted to match a like calculated state where there is one. Every site is taken to cover 0.2 nm², to match the calculated one, to ignore its neighbours and to trap each molecule that strikes it while it's empty. Desorption follows from that by detailed balance. “At once” marks a constant over kT/h, about 10¹³ s⁻¹, where this theory fails and no spread is given. A reaction's rate is how fast an unreacted site is converted for good, if that were its only reaction. A product can fall back until its by-product leaves, or until a further step uses it up, which is assumed to take a second. Only the time that a site spends unreacted is counted, so a rate can exceed that step's. A reaction with no barrier, whose product lies below the bound molecule, is taken straight from the gas, with no wait as that molecule, so its rate is an upper limit. The rate includes the wait for a molecule, so it can't exceed the collisions, and methods that all reach that limit may still differ on the barrier. Tunnelling, other conformers and a weakly bound molecule's free gliding are left out, so the spread isn't the whole error. These are single steps on an ideal face, and not rates of growth.", "celsius": [150, 250, 350], "pressures_Pa": {"precursor": 10}}, "surfaces": {"oxidised Ru": {"is": "a disordered RuO₂ layer on Ru(0001), with 3.8 OH per nm² (a model of ruthenium's native oxide)", "note": "This is one patch of 1.6 nm², whose sites differ from each other and from other patches', and it has many forms of much the same energy. Its thickness and oxygen content were set, and not calculated. In r²SCAN+rVV10 some of its Ru have weak moments, which weren't checked against a measurement.", "work_function_eV": {"r²SCAN+rVV10": 5.54}}, "SiO₂": {"is": "amorphous SiO₂ with 4.1 OH per nm²", "note": "This is one patch of 1.5 nm² of one glass, whose sites differ from each other and from other patches'. It has strained small rings, and hollows about 5 Å deep.", "slab's_band_edges_from_the_vacuum_eV": {"r²SCAN+rVV10": {"highest_filled": -8.15, "lowest_empty": -1.93}, "HSE06-D3(BJ)": {"highest_filled": -9.09, "lowest_empty": -1.75}}}}, "precursor_on_the_clean_surfaces": {"oxidised Ru": {"cell": "1.57 nm², 132 atoms before the gas, 1×1 k-points and 540 eV", "doubts": ["Some of these results are doubtful; see the notes after them."], "whole_molecule": {"held_by": "1 bond between its Zr and the face's O and 2 bonds between its N and the face's Ru", "shortest_distances_Å": {"its Zr to the face's O": 2.17, "its N to the face's Ru": 2.06}, "its_most_stretched_bond": "Zr–N, by 11%", "bader_charge_of_the_bound_molecule_e": 0.65, "binding_energy_eV": {"r²SCAN+rVV10": -3.88, "rev-vdW-DF2": -3.1, "optB88-vdW": -3.48, "spread": "0.78 eV (20%)"}, "vibrations": "calculated", "desorption": {"log10_prefactor_per_second_at_250_C": 22.9, "log10_rate_constant_per_second": {"r²SCAN+rVV10": [-21.2, -12.8, -7.1], "rev-vdW-DF2": [-12.0, -5.3, -0.8], "optB88-vdW": [-16.4, -8.9, -3.8], "spread": [9.2, 7.5, 6.3]}}}, "fastest_reaction_by_r²SCAN+rVV10_at_250_C": {"equation": "O–H* + Zr(NMe₂)₄ → O–Zr(NMe₂)₃* + HNMe₂", "sort": "exchange of its NMe₂ with the face's O–H", "lengths_at_its_top_Å": {"O–H, parting": 1.15, "H–N, forming": 1.4, "Zr–O, forming": 2.06}, "barrier_eV": {"r²SCAN+rVV10": 0.15, "rev-vdW-DF2": 0.16, "optB88-vdW": 0.18, "spread": "0.03 eV (20%)"}, "top_eV": {"r²SCAN+rVV10": -3.73, "rev-vdW-DF2": -2.94, "optB88-vdW": -3.3, "spread": "0.79 eV (21%)"}, "reaction_energy_with_the_by_product_in_the_gas_eV": {"r²SCAN+rVV10": -2.65, "rev-vdW-DF2": -2.11, "optB88-vdW": -2.35, "spread": "0.54 eV (20%)"}, "the_same_with_the_product_settled_to_a_lower_form_which_the_rates_do_not_use_eV": {"r²SCAN+rVV10": -2.76, "rev-vdW-DF2": -2.18, "optB88-vdW": -2.43, "spread": "0.58 eV (21%)"}, "desorption_barrier_of_the_by_product_eV": {"r²SCAN+rVV10": 1.49, "rev-vdW-DF2": 1.24, "optB88-vdW": 1.38, "spread": "0.25 eV (17%)"}, "vibrations": "calculated", "log10_prefactor_per_second_at_250_C": 12.8}, "log10_rate_of_the_fastest_reaction_per_site_per_second": {"r²SCAN+rVV10": [3.7, 4.1, 4.1], "rev-vdW-DF2": [4.2, 4.1, 4.1], "optB88-vdW": [4.2, 4.1, 4.1], "spread": [0.5, 0.0, 0.0]}, "other_reactions": [{"equation": "Zr(NMe₂)₄ → C₈H₂₃N₄Zr* + H*, by C–H scission", "r²SCAN+rVV10": {"top_eV": -2.37, "reaction_energy_eV": -4.05}}], "notes_on_the_results": {"doubts": ["The face has rearranged under the bound molecule, in that 1 of its Ru–O bonds parted. The binding includes that, and no barrier to it was searched for.", "In r²SCAN+rVV10 the sizes of the face's moments grow by 3 μB in all under the bound molecule, and the binding includes that change."]}}}, "comparison": {"about": "These are calculated steps on ideal slabs, and no forecast of whether or where a film grows, even where the methods agree. A rule that we built on such steps called 22 of 50 published cases of selective deposition rightly (44%), where always saying “no selectivity” gets 25. What follows comes from the same states as the rates above. The precursor's uptake is how often an empty site gains it for at least a second. Where the bound molecule stays that long, every collision is assumed to count, less any that a calculated saddle before that state turns back. Otherwise it's the collisions times the chance of its likeliest reaction that leaves its central atom there. It has a range where a product can fall back or carry that atom off, or where the whole molecule, if it ignored its neighbours, would fill most sites but leaves within a second, as the further step that uses that state up takes a second or no time. Where r²SCAN+rVV10 has a by-product leave within that second, its calculated exit is the further step, and gives no range.", "log10_of_the_precursor's_uptake_on_oxidised Ru_over_that_on_SiO₂": {"r²SCAN+rVV10": [0.0, 0.0, 0.0], "rev-vdW-DF2": [0.0, 0.0, 0.0], "optB88-vdW": [0.0, 0.0, 0.0], "spread": [0.0, 0.0, 0.0]}, "at_250_C": "By r²SCAN+rVV10, on oxidised Ru the precursor binds by 3.9 eV and stays, and is assumed to be taken up at every collision, which is an upper limit, as any barrier on its way in is left out. On oxidised Ru the face has to rearrange to reach its bound state. On SiO₂ the precursor is taken up by reacting (O–H* + Zr(NMe₂)₄ → O–Zr(NMe₂)₃* + HNMe₂, with further changes of bonds), at about 10^4 s⁻¹. On SiO₂ DFT didn't search for a barrier on the way to that path's start, so the rate may be too high. Its calculated uptake is within tenfold on the two by all 3 methods. It's over 1 s⁻¹ on both by all 3 methods."}, "run_times": {"about": "Measured hours of all the calculations that this pair draws on, most of which other records share. A card is a GPU.", "programs": ["dft", "dft", "PET-MAD-S 1.6.0", "PET-OMat-S 1.0.0", "dft-python", "simple-dftd3 1.7"], "r²SCAN+rVV10": {"core_hours": 2647.83, "card_hours": 0.25}, "rev-vdW-DF2": {"core_hours": 71.9}, "optB88-vdW": {"core_hours": 45.87}, "HSE06-D3(BJ)": {"core_hours": 6.29}, "ωB97M-V": {"core_hours": 11.18, "card_hours": 0.01}, "searches, and other runs": {"core_hours": 1131.45, "card_hours": 0.06}}}